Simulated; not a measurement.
{"fragment": "H", "formula": "H", "covered_by": "Cl*, 12 in the cell, or 8.9 a nm²", "face": "Mo₃Si(110)", "about": "Part of a network of reactions for the thermal atomic layer deposition of Mo3Si on itself. The slab was cut from the crystal at rev-vdW-DF2's lattice (a = 4.891 Å), and is 6.7 Å thick, with its lowest 44% of atoms held and Si outermost. In rev-vdW-DF2 it had the lowest surface energy of 15 endings of 5 low-index faces that aren't polar, each in its smallest cell, at chemical potentials midway between those of the film's equilibria with its two neighbouring solids. In rev-vdW-DF2's tests of this slab with Cl, CO and an adatom, a finer k-mesh than the energies' moved an energy of adsorption by up to 0.008 eV (0.5%), a wider cell (where the site was the same) by 0.005 eV (0.3%), and more held layers by 0.05 eV (3.1%), where the percentages are of those energies' mean size.", "method": "Plane-wave PAW DFT in our DFT code. rev-vdW-DF2 made the structures and vibrations, from starts that learned potentials proposed, and r²SCAN+rVV10, optB88-vdW and RPBE are single points on those structures. optB88-vdW is close kin to rev-vdW-DF2, so their agreement shows little. RPBE has no dispersion, so it binds large fragments too weakly, to the slab and to each other. A star marks what is adsorbed. Energies are electronic, with no zero-point energy unless they say so. PET-MAD ran with D3 dispersion. The slab is Mo48Si24, with its lowest 32 atoms held, in a cell of 1.35 nm² by 22.5 Å, with a dipole correction. Its k-mesh is 2×2 shifted for structures and 3×3 shifted for energies, which are extrapolated from a Gaussian smearing of 0.2 eV. Each energy had a search for lower electronic states. rev-vdW-DF2's also tested for a magnet, and the other methods have spin only where it found one. In a bond or a structure the slab's atoms are marked (s) and the layer's (l), and z is from the slab's highest atom under the layer alone. Atoms count as bonded within 1.22 times the sum of their covalent radii plus 0.1 Å, and hollows of different stacking aren't told apart. Wavenumbers are with the slab held still, so by the reduced mass the stretch of a bond to one of its atoms is too low, by up to about half where that atom is much the lighter. The layer is held still too, so the stretch of a heavy atom's bond to one of its light atoms can be several times too low. The layer's copies are spectators, and whatever the equation names is added to them. Every structure has that same count, which stay whole on the slab but are arranged anew, and its energy is taken against the layer alone, as its own search arranged it, which needn't be the lowest way. What is added can squeeze the spectators into the rest of a small cell, which can cost more than on a wide face at this coverage. Only a metal atom that is added, bare or in a complex, may bond to spectators, and not if one of its ligands is their like. Any other bond to one counts as another species, and so as another step. Whether such a layer would form, or last at a process's temperature, isn't tested here.", "the_layer_alone_in_rev-vdW-DF2": {"copies_by_their_bonds": {"Cl to 1 Mo": 4, "Cl to 1 Si": 4, "Cl to 1 Mo and 1 Si": 4}}, "known_errors": ["Against 9 binding energies of H, O and small molecules on Ru, Rh and Ir, derived from measurements, the mean absolute error was 0.33 eV (29% of the mean size) in rev-vdW-DF2, 0.49 (43%) in r²SCAN+rVV10, 0.33 (29%) in optB88-vdW and 0.29 (25%) in RPBE. In rev-vdW-DF2, all of them were too strong. RPBE's error is mostly that of NH₃ and two alkanes, which it binds too weakly or not at all. In rev-vdW-DF2, 7 differences between them of over 0.2 eV (0.61 on average) were 25% off, and 100% had the right sign. So rev-vdW-DF2 missed our pass mark (0.2 eV and 25%, with differences under 50% off and 85% right in sign). Trends between faces are barely tested. No measured case had a halogen, a precursor or a large ligand, or was on Mo or a compound.", "That check is of clean faces. Among spectators only two values were checked, water's binding among O on Ru and CO's barrier to burning among O on Rh (with 0.44 of a layer, against the measured 0.5), and the mean absolute error was 0.18 eV (20% of the mean size) in rev-vdW-DF2, 0.33 (37%) in r²SCAN+rVV10, 0.18 (21%) in optB88-vdW and 0.27 (30%) in RPBE. These are too few for a pass.", "A lower arrangement may exist. A fragment that is no step's reactant has seldom had such a start.", "Of 161 random states and tops on covered faces, a search twice as long from another seed found one lower by over 0.1 eV for 29 (18%), by 1.12 eV at most, and only a higher one for 25. It found one for 1 of the 2 that had none.", "In 14 random cases with no spin in the narrower cells, VASP's r²SCAN+rVV10 gave the saddles' heights over their two ends within 0.008 eV of this program's on average (1.0% of their mean size), and 0.04 eV at worst."], "search": "The learned potential PET-MAD relaxed 64 starts, and then 32 changes to the lowest. Some were set aside, as it bonded to a spectator (8 starts). Another learned potential relaxed the lowest again. DFT relaxed 5 of the proposed structures.", "reaction": "0.5 H2(g) → H*", "its_energy_eV": {"covered": {"rev-vdW-DF2": -0.23, "r²SCAN+rVV10": -0.38, "optB88-vdW": -0.14, "RPBE": -0.11, "range": "0.27 eV, 126% of their mean size (0.24 eV without RPBE)", "signs": "agree"}, "clean": {"rev-vdW-DF2": -0.09, "r²SCAN+rVV10": -0.14, "optB88-vdW": -0.02, "RPBE": 0.07}}, "rise_from_the_clean_face_eV": {"rev-vdW-DF2": -0.14, "r²SCAN+rVV10": -0.24, "optB88-vdW": -0.12, "RPBE": -0.18, "range": "0.12 eV, 71% of their mean size (0.12 eV without RPBE)", "signs": "agree"}, "in_rev-vdW-DF2": {"bonded": "H to 2 Mo", "bonded_on_the_clean_face": "H to 3 Mo", "bonds_to_the_slab_Å": {"H1–Mo(s)": [1.89, 1.9]}, "bader_charge_e": -0.36, "work_function_eV": {"the_layer_alone": 5.84, "with_it": 5.76}, "wavenumbers_cm-1": "374 1194 1222", "to_the_nearest_spectators_Å": ["H1–Cl(l) 2.80", "H1–Cl(l) 2.92", "H1–Cl(l) 2.98"], "structure_Å": "H1 0.00 0.00 0.37; Mo(s) 0.59 -1.41 -0.74; Mo(s) -0.21 1.52 -0.75; Cl(l) -1.99 -0.92 2.11; Cl(l) 1.04 -2.47 1.52; Cl(l) 2.12 1.22 2.06"}, "run_times": ["a search for a fragment's layers with the learned potential PET-MAD (92 atoms): 3,029 s on 16 vCPUs (AMD EPYC).", "anneals by molecular dynamics, and relaxations with a learned potential, and not DFT (84 atoms): 100 s on one shared H100.", "relaxations with a learned potential, and not DFT, 2 runs (84 to 85 atoms): 1 to 2 s each on one shared H100.", "rev-vdW-DF2 relaxation of a slab in our DFT code, 10 runs (84 to 85 atoms): 59 to 321 s each on 16 vCPUs (AMD EPYC, Intel Xeon).", "rev-vdW-DF2 single point on a slab in our DFT code, with a search for lower electronic states, 4 runs (84 to 85 atoms): 25 to 430 s each on 16 vCPUs (AMD EPYC, Intel Xeon).", "a search for a fragment's poses with the learned potential PET-MAD (73 atoms): 51 s on 16 vCPUs (AMD EPYC).", "a search for a fragment's poses among spectators with the learned potential PET-MAD (85 atoms): 202 s on 16 vCPUs (AMD EPYC).", "r²SCAN+rVV10 single point on a slab in our DFT code, with a search for lower electronic states, 2 runs (84 to 85 atoms): 113 to 212 s each on 16 vCPUs (AMD EPYC).", "optB88-vdW single point on a slab in our DFT code, with a search for lower electronic states, 2 runs (84 to 85 atoms): 44 to 48 s each on 16 vCPUs (AMD EPYC).", "RPBE single point on a slab in our DFT code, with a search for lower electronic states, 2 runs (84 to 85 atoms): 41 to 125 s each on 16 vCPUs (AMD EPYC, Intel Xeon).", "rev-vdW-DF2 force constants of an adsorbate by finite differences in our DFT code (85 atoms): 103 s on 16 vCPUs (AMD EPYC)."]}